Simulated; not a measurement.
{"formula": "CaRu2O6", "space_group": "P-31m", "property": "phonon spectrum", "method": {"name": "harmonic phonons by finite displacements in r²SCAN", "program": "The DFT code for the forces and phonopy 4.13 for the interpolation, with our own scripts for the force constants and sums", "known_error": "In our tests of r²SCAN on magnetic insulators, mostly with a U, the highest optical frequency at Γ, without any longitudinal shift, was typically 1% from the measured one and at worst 35% (17 crystals), and the entropy, which lacks the spins' part, up to 22% too low (4)."}, "notes": ["The force constants are from frozen waves at 4 distinct wavevectors, on a superlattice that is at least 9 Å across.", "The LO–TO splitting is from Born charges and ε∞ found by perturbation theory with PBEsol+U, on the crystal as relaxed in PBEsol+U, so the longitudinal modes and the highest frequency are less sure than the rest.", "The optical frequencies at Γ are without the shift of the longitudinal modes.", "On a superlattice under 10 Å across the displacements may be off by 5% or more, since it has few of the long waves on which they rest.", "The sums over the modes are given whether or not the crystal survives to each temperature, and leave out anharmonicity, thermal expansion and the spins' part.", "An instability between the calculated wavevectors could be missed, as could a weak one to a uniform strain.", "The Debye temperature is that of a Debye spectrum with the same mean frequency, and can lie far from the usual one, which rests on the sound waves.", "The dispersion's lines are in the reciprocal axes of the conventional cell, and run from Γ up to the wave that doubles the primitive cell. A point with * is interpolated, which is least sure for the lowest branches, and can make a real mode imaginary. At ζ = 0 the longitudinal modes have their shift for that direction. On a superlattice under 10 Å across, a low mode with * can be off by half or more, as one was in our test of HfVGe.", "The remaining notes are on the crystal's structure and ground state.", "r²SCAN can choose the wrong magnetic order, or give one to a crystal that really has none."], "caution": "The crystal's structure or ground state is in some doubt; see the notes after the results.", "values": {"has_imaginary_modes": false, "highest_frequency_cm-1": 666, "optical_frequencies_at_gamma_cm-1": [162, 173, 192, 192, 235, 235, 270, 304, 304, 323, 323, 350, 463, 468, 468, 519, 519, 539, 544, 544, 577, 577, 642, 651], "highest_longitudinal_frequency_at_gamma_cm-1": 655, "frequencies_at_zone_boundary_cm-1": {"L": [65, 85, 127, 168, 175, 182, 199, 214, 231, 267, 282, 287, 289, 324, 360, 447, 515, 518, 521, 530, 554, 561, 566, 574, 606, 640, 652], "M": [73, 111, 113, 155, 160, 188, 218, 218, 235, 255, 265, 299, 311, 312, 351, 449, 509, 513, 520, 532, 532, 538, 580, 588, 632, 646, 666], "A": [74, 74, 103, 165, 171, 171, 209, 209, 257, 267, 321, 321, 323, 323, 331, 463, 477, 477, 525, 525, 538, 538, 569, 569, 638, 648, 651]}, "dispersion_cm-1": {"(ζ, 0, 0)": {"ζ = 0": [0, 0, 0, 162, 173, 192, 200, 235, 235, 270, 304, 323, 323, 328, 350, 463, 468, 519, 519, 539, 544, 544, 577, 577, 642, 651, 656], "ζ = 1/4*": [50, 60, 126, 149, 177, 180, 185, 230, 237, 264, 299, 299, 319, 319, 352, 456, 483, 521, 526, 529, 535, 548, 579, 583, 636, 650, 661], "ζ = 1/2": [73, 111, 113, 155, 160, 188, 218, 218, 235, 255, 265, 299, 311, 312, 351, 449, 509, 513, 520, 532, 532, 538, 580, 588, 632, 646, 666]}, "(ζ, ζ, 0)": {"ζ = 0": [0, 0, 0, 162, 173, 192, 200, 235, 235, 270, 304, 323, 323, 328, 350, 463, 468, 519, 519, 539, 544, 544, 577, 577, 642, 651, 656], "ζ = 1/3*": [107, 107, 123, 143, 143, 194, 215, 221, 221, 278, 278, 297, 303, 303, 350, 445, 504, 504, 515, 530, 530, 540, 587, 587, 644, 655, 655], "ζ = 1/2": [73, 111, 113, 155, 160, 188, 218, 218, 235, 255, 265, 299, 311, 312, 351, 449, 509, 513, 520, 532, 532, 538, 580, 588, 632, 646, 666]}, "(0, 0, ζ)": {"ζ = 0": [0, 0, 0, 162, 192, 192, 209, 235, 235, 293, 304, 304, 323, 323, 350, 463, 468, 468, 519, 519, 544, 544, 577, 577, 635, 642, 651], "ζ = 1/4*": [49, 49, 72, 163, 183, 183, 221, 221, 228, 284, 312, 312, 324, 324, 342, 463, 472, 472, 521, 521, 543, 543, 573, 573, 637, 647, 650], "ζ = 1/2": [74, 74, 103, 165, 171, 171, 209, 209, 257, 267, 321, 321, 323, 323, 331, 463, 477, 477, 525, 525, 538, 538, 569, 569, 638, 648, 651]}}, "density_of_states": {"bin_width_cm-1": 40, "percent_of_modes": [0, 4, 5, 6, 9, 10, 5, 12, 4, 1, 0, 4, 7, 15, 8, 4, 7]}, "mean_frequency_cm-1": 369, "mean_frequency_by_element_cm-1": {"Ca": 190, "Ru": 248, "O": 439}, "debye_temperature_of_the_mean_frequency_K": 707, "widest_gap_cm-1": 82, "branch_groups": [{"branches": 15, "range_cm-1": [0, 363], "kinetic_energy_percent": {"O": 47, "Ru": 33, "Ca": 20}}, {"branches": 12, "range_cm-1": [445, 666], "kinetic_energy_percent": {"O": 91}}], "zero_point_energy_meV_per_atom": 68.6, "vibrational_free_energy_meV_per_atom": {"50 K": 68, "100 K": 67, "200 K": 59, "298 K": 44, "600 K": -39, "1000 K": -203}, "vibrational_entropy_J_per_K_mol_atoms": {"50 K": 1.1, "100 K": 4.2, "200 K": 11.6, "298 K": 18.3, "600 K": 33.1, "1000 K": 45.3}, "isochoric_heat_capacity_J_per_K_mol_atoms": {"50 K": 2.4, "100 K": 7.1, "200 K": 14.6, "298 K": 18.8, "600 K": 23.1, "1000 K": 24.2}, "isochoric_specific_heat_at_298_K_J_per_g_K": 0.5, "mean_on_site_force_constant_N_per_m": {"Ca": 94, "Ru": 527, "O": 206}, "rms_displacement_along_one_axis_at_298_K_Å": {"Ca": 0.087, "Ru": 0.068, "O": 0.087}, "rms_displacement_along_one_axis_at_0_K_Å": {"Ca": 0.05, "Ru": 0.033, "O": 0.056}, "rms_displacement_by_axis_at_298_K_Å": {"Ca": {"c": 0.079, "perpendicular to c": 0.091}, "Ru": {"c": 0.077, "perpendicular to c": 0.063}, "O": {"c": 0.093, "perpendicular to c": 0.083}}}, "structure": {"cell": {"a": 5.176, "c": 4.906}, "sites": [["Ca", "1a", 0, 0, 0], ["Ru", "2d", "1/3", "2/3", 0.5], ["O", "6k", 0.3713, 0, 0.287]], "relaxed_in": "r²SCAN", "starting_structure": "a calculated one from the Alexandria database"}, "ground_state": {"method": "r²SCAN", "program": "dft", "energy_above_hull_meV_per_atom": 0, "magnetic_order": "antiferromagnetic"}, "notes_on_the_results": {"notes": ["The zone's boundary is listed only where a wave doubles the cell. The softest mode there has 58% of its kinetic energy on Ru, 21% on O and 21% on Ca, and moves the atoms mostly perpendicular to c. Ca moves furthest.", "The forces are those of its calculated antiferromagnetic order at 0 K.", "The remaining notes are on the crystal's structure and ground state.", "Without a U, the gap in r²SCAN of a compound with moments on an open d shell can be several times too narrow.", "The ground state leaves out spin–orbit coupling, which is strong on Ru, and can change or remove the moments, and with them the order and any gap."]}, "run_times": {"this_property": ["r²SCAN single point (18 atoms, 144 k-points, spin-polarised): 23 s on 4 vCPUs (AMD EPYC).", "r²SCAN single point, 28 runs (spin-polarised): from 16 s (18 atoms, 144 k-points) to 45 s (36 atoms, 72 k-points) on 16 vCPUs (AMD EPYC), summing to 15 min.", "PBEsol+U single point, 2 runs (18 atoms, spin-polarised): 9 s (48 k-points) and 17 s (196 k-points) on 4 vCPUs (AMD EPYC).", "PBEsol+U relaxation (18 atoms, 48 k-points, spin-polarised, 5 steps): 12 s on 4 vCPUs (AMD EPYC).", "PBEsol+U single point with band energies, 3 runs (18 atoms, 196 k-points, spin-polarised): from 8 s (bands at 16 k-points) to 12 s (bands at 52 k-points) on 16 vCPUs (AMD EPYC), summing to 29 s.", "PBEsol+U DFPT permittivity and Born charges with their ground state (18 atoms, 144 k-points, 144-point k-mesh for the field's response in a reduced basis, spin-polarised): 2.5 min on 16 vCPUs (AMD EPYC).", "phonopy, phonon spectrum and thermal properties from given force constants (9 atoms): 3 s on 4 vCPUs (AMD EPYC).", "phonopy, phonon density of states from given force constants (9 atoms): 3 s on 4 vCPUs (AMD EPYC).", "phonopy, phonon dispersion from given force constants (9 atoms): 1 s on 4 vCPUs (Intel Xeon).", "Together these used 4.8 vCPU-hours."]}}